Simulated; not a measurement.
{"formula": "Hf2SbAs", "space_group": "R3m", "property": "optical response and colour of a metal", "method": {"name": "r²SCAN", "program": "dft", "known_error": "In our tests on 21 metals, its reflectance near 633 nm missed the measured one by 4 percentage points in the median, but by 19 to 28 in copper, TiN and AuAl₂, and in an earlier test by 38 in VN."}, "notes": ["The spectrum is that of independent particles, without local fields or spin–orbit coupling. The free electrons' damping isn't calculated, but taken as 0.1 eV. The transitions between bands are smeared by 0.1 eV, and their lifetimes, which would smooth peaks and dips, are left out.", "A reflectance is a flat surface's at normal incidence, and the colour is that of its mirror reflection in daylight. They and ε are means over polarisations. The film is free-standing and has that mean ε, and the sunlight is AM1.5G. The sphere is far smaller than the wavelength, and a value for a range is a mean over photon energy."], "caution": "Some of these results are doubtful; see the notes after them.", "values": {"unscreened_plasma_energy_of_free_electrons_eV": null, "polarisation_of_plasmon_and_onset": "none, as they are those of the mean ε", "lowest_plasmon_eV": null, "interband_onset_eV": null, "reflectance_percent": {"450 nm": 50, "550 nm": 50, "633 nm": 49, "650 nm": 49}, "permittivity_at_633_nm": {"ε1": 6.4, "ε2": 20}, "interband_ε2": {"0.5 eV": 46, "0.75 eV": 55, "1 eV": 37, "1.25 eV": 28, "1.5 eV": 23, "2 eV": 20, "3 eV": 14, "5 eV": 10}, "colour_CIELAB": {"L*": 76, "a*": -1, "b*": 0, "C*": 1}, "sunlight_absorbed_by_an_opaque_piece_percent": 47, "daylight_through_a_10_nm_film_percent": 23, "width_of_hyperbolic_range_eV": 0.0, "absorption_of_a_small_sphere_in_water_um2_per_um3": {"400 to 700 nm": 13, "700 to 1350 nm": 4.9}, "mean_interband_ε2_from_800_to_2500_nm": 39}, "structure": {"cell": {"a": 3.845, "c": 20.312}, "sites": [["Hf", "3a", 0, 0, 0], ["Hf", "3a", 0, 0, 0.1885], ["Sb", "3a", 0, 0, 0.4268], ["As", "3a", 0, 0, 0.5959]], "relaxed_in": "r²SCAN", "starting_structure": "a calculated one from the Alexandria database"}, "ground_state": {"method": "r²SCAN", "program": "dft", "energy_above_hull_meV_per_atom": 52, "magnetic_order": "none"}, "notes_on_the_results": {"notes": ["In this method it is a semimetal, whose few free carriers depend on how the Fermi level is smeared. Their plasma energy comes out about 1.1 eV (1.2 across c and 0.8 along c), which is too rough to count as a value, and the plasmon gets none either.", "Up to 8 eV, the mean ε₂ of the transitions between bands has a local peak of 61 at 0.7 eV. It is already over 1 at 0.3 eV, the lowest energy that is looked at, so no onset is given.", "At 633 nm, depending on the polarisation, it reflects 46% across c and 54% along c, a contrast of 8 points.", "The absorption of a small sphere of it in water has no strong, clear peak between 0.5 and 5 eV, but rises to 46 μm² per μm³ by 5 eV. The sphere's plasmon needs ε₁ near −3.5 and a small ε₂.", "From 4.77 eV to 5.27 eV, ε₁ is negative for one polarisation and positive for another, and that is the widest of several such stretches. But to count as hyperbolic it has to be larger in size than ε₂ in both, and no such range is 0.05 eV wide. Within that stretch it comes nearest at 5.12 eV, where ε is 0.38 + 10i across c and −0.62 + 11i along c.", "The remaining notes are on the crystal's structure and ground state.", "The crystal lies 52 meV per atom above another structure of this formula, one built by analogy with a form of Hf₂SbP, in space group P6_3/mmc."]}, "run_times": {"this_property": ["r²SCAN single point with independent-particle optics (4 atoms, 864 k-points, 78 bands, k·p interpolation between the k-points): 33 s on 4 vCPUs (AMD EPYC)."]}}